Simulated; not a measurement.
{"material": "amorphous Y₀.₉La₀.₁O₁.₅ on Si₃Ge", "family": "amorphous insulators on silicon, germanium and other cubic channels", "design": {"channel": "Si3Ge", "host": "Y", "guest": "La", "share": 0.1, "nitrogen": 0}, "what": "one cell of amorphous Y₀.₉La₀.₁O₁.₅", "formula": "La4Y36O60", "method": "Quenched from the melt with the learned potential PET-MAD, which also gave the vibrations, and relaxed with its cell in r²SCAN (our DFT code). The gap with vibrations is from one snapshot, so its difference from the gap at rest is noisy. A gap is at Γ. It passes over one filled level for every 20 anions, and up to as many empty ones that are spread over fewer than ten atoms. The optical permittivity is from r²SCAN in VASP.", "check_against_measurements": {"summary": "This method failed its check, against internal photoemission from one group on 12 channels and photoemission from seven groups on silicon. Between channels, a change in the insulator's conduction edge over the channel's valence edge was 0.68 eV off (root mean square), where 0.5 was allowed and predicting no change gives 0.70. A change of insulator was 0.69 eV off for electrons, against 0.64, and 0.87 for holes, against 0.92. Without silica, both were about twice as far off as predicting no change. Against internal photoemission, the conduction edges of insulators other than silica lay 0.5 eV too low on silicon, on average, and 0.5 eV too high on germanium. Barriers for holes were 0.7 eV too high on average, and Al₂O₃'s and HfO₂'s on silicon 0.9 to 2.3 eV too high. Nine of the alloy channels weren't compared, SiGe among them. The channel's gap, which the barrier for electrons subtracts, is unchecked, as are the density, the permittivity and the bonds.", "properties": {}}, "caveats": ["By our own rule, a cell is partly crystallised if its cations' strongest Bragg peak is over half a perfect crystal's. Glassy ones have 0.15 to 0.4 of it, and some lie between.", "The hybrid's gaps of these glasses can miss those of real films by about 2 eV either way. Silica's is 9.9 eV against a measured 8.9 (Afanas'ev and Stesmans, 2000)."], "quench_ps": 14.7, "partly_crystallised": false, "density_g_cm3": 5.148, "optical_permittivity_zz": 3.861, "gap_ev": {"r2scan": 4.084, "hse06": 5.081, "dielectric_dependent_pbe0": 5.895, "dielectric_dependent_pbe0_with_vibrations": 5.666}, "cations": {"La": {"anions_around": 6.5, "median_bond_angstrom": 2.461}, "Y": {"anions_around": 6.0, "median_bond_angstrom": 2.288}}, "largest_force_left_ev_angstrom": 0.054, "structure_from_learned_potential": {"lattice_angstrom": [[11.514, 0.0, 0.0], [0.0, 11.514, 0.0], [0.0, 0.0, 11.514]], "sites_fractional": [["O", 0.9625, 0.8467, 0.9751], ["Y", 0.3599, 0.0834, 0.105], ["Y", 0.8411, 0.0517, 0.48], ["Y", 0.9071, 0.511, 0.3782], ["O", 0.8997, 0.9346, 0.6325], ["O", 0.2278, 0.2144, 0.3956], ["O", 0.4222, 0.6892, 0.9812], ["Y", 0.1005, 0.9671, 0.3305], ["Y", 0.2157, 0.723, 0.8185], ["Y", 0.5168, 0.7343, 0.8173], ["O", 0.4825, 0.4177, 0.0078], ["O", 0.8404, 0.3613, 0.4707], ["Y", 0.0711, 0.0214, 0.6623], ["Y", 0.3764, 0.2853, 0.923], ["O", 0.7069, 0.1789, 0.5837], ["O", 0.5302, 0.3976, 0.2983], ["O", 0.9608, 0.347, 0.8236], ["O", 0.1906, 0.9785, 0.4941], ["Y", 0.3378, 0.3472, 0.3257], ["O", 0.2043, 0.9956, 0.1689], ["Y", 0.586, 0.0044, 0.2918], ["La", 0.8108, 0.8677, 0.8202], ["O", 0.4897, 0.7412, 0.4832], ["O", 0.3751, 0.6453, 0.2171], ["O", 0.6489, 0.7998, 0.691], ["Y", 0.0603, 0.2733, 0.454], ["O", 0.2386, 0.8919, 0.9382], ["Y", 0.846, 0.3051, 0.657], ["O", 0.1367, 0.3427, 0.626], ["Y", 0.9342, 0.5444, 0.817], ["O", 0.6625, 0.6337, 0.2475], ["O", 0.9198, 0.3979, 0.2208], ["Y", 0.7101, 0.6251, 0.6195], ["O", 0.7352, 0.3447, 0.0641], ["O", 0.6278, 0.8387, 0.9362], ["O", 0.4791, 0.3261, 0.7659], ["O", 0.7915, 0.4814, 0.71], ["Y", 0.3299, 0.5325, 0.0535], ["O", 0.7277, 0.28, 0.8077], ["O", 0.0816, 0.6065, 0.7283], ["O", 0.7258, 0.0537, 0.8476], ["Y", 0.1723, 0.5228, 0.5881], ["Y", 0.6377, 0.3068, 0.4468], ["O", 0.4484, 0.2851, 0.5007], ["Y", 0.5658, 0.3029, 0.145], ["O", 0.1325, 0.8419, 0.69], ["La", 0.2964, 0.8056, 0.5482], ["O", 0.5617, 0.5701, 0.7376], ["O", 0.9432, 0.8846, 0.3983], ["La", 0.6399, 0.4457, 0.8731], ["O", 0.9526, 0.5406, 0.0107], ["O", 0.4489, 0.9982, 0.4239], ["Y", 0.0198, 0.7102, 0.0856], ["O", 0.9052, 0.6513, 0.2295], ["O", 0.9682, 0.1663, 0.5812], ["O", 0.6995, 0.9268, 0.4323], ["O", 0.3183, 0.5959, 0.6864], ["O", 0.5478, 0.1189, 0.1478], ["O", 0.8658, 0.7018, 0.7237], ["Y", 0.3433, 0.1232, 0.5271], ["O", 0.0818, 0.4698, 0.417], ["O", 0.6915, 0.6082, 0.9896], ["O", 0.1435, 0.7722, 0.2268], ["O", 0.455, 0.9071, 0.1335], ["O", 0.6885, 0.8789, 0.185], ["Y", 0.3416, 0.0083, 0.8155], ["Y", 0.5616, 0.9017, 0.5575], ["Y", 0.1275, 0.2638, 0.7997], ["Y", 0.068, 0.3946, 0.077], ["O", 0.0084, 0.103, 0.8304], ["Y", 0.9775, 0.766, 0.5778], ["Y", 0.8594, 0.2109, 0.2067], ["O", 0.1862, 0.656, 0.0044], ["Y", 0.7914, 0.5247, 0.1233], ["O", 0.3728, 0.8286, 0.7394], ["Y", 0.597, 0.1575, 0.7461], ["O", 0.2166, 0.3907, 0.9349], ["O", 0.6005, 0.4954, 0.5103], ["Y", 0.8533, 0.1969, 0.9221], ["Y", 0.5108, 0.5914, 0.3618], ["O", 0.8366, 0.6643, 0.4751], ["Y", 0.2015, 0.6089, 0.3174], ["O", 0.3684, 0.2672, 0.1461], ["O", 0.7034, 0.1734, 0.3226], ["O", 0.208, 0.4602, 0.1949], ["O", 0.8045, 0.0902, 0.0715], ["O", 0.0019, 0.2221, 0.0593], ["O", 0.2475, 0.1386, 0.9444], ["Y", 0.2956, 0.8078, 0.1048], ["O", 0.48, 0.1082, 0.9174], ["O", 0.4695, 0.0393, 0.6632], ["O", 0.3332, 0.5136, 0.439], ["Y", 0.448, 0.4608, 0.6244], ["Y", 0.5822, 0.7396, 0.0968], ["La", 0.0768, 0.0198, 0.0039], ["O", 0.2357, 0.1193, 0.7004], ["Y", 0.7941, 0.7846, 0.321], ["O", 0.1433, 0.6941, 0.4852], ["O", 0.9742, 0.1238, 0.3385], ["Y", 0.6388, 0.01, 0.0167]]}, "structure_after_r2scan": {"lattice_angstrom": [[11.423, 0.252, 0.072], [0.252, 11.529, -0.109], [0.072, -0.109, 11.558]], "sites_fractional": [["O", 0.9721, 0.8369, 0.9646], ["Y", 0.3602, 0.0844, 0.1032], ["Y", 0.8385, 0.0552, 0.4747], ["Y", 0.905, 0.5076, 0.3786], ["O", 0.892, 0.9411, 0.6296], ["O", 0.2303, 0.2137, 0.3932], ["O", 0.4348, 0.6866, 0.9863], ["Y", 0.103, 0.9623, 0.3293], ["Y", 0.2046, 0.7259, 0.8205], ["Y", 0.5162, 0.7432, 0.8187], ["O", 0.4841, 0.4158, 0.0107], ["O", 0.8424, 0.3593, 0.4703], ["Y", 0.0681, 0.0195, 0.6606], ["Y", 0.3764, 0.2863, 0.9264], ["O", 0.7049, 0.1835, 0.5835], ["O", 0.5296, 0.3965, 0.298], ["O", 0.9547, 0.347, 0.8242], ["O", 0.1896, 0.9724, 0.4946], ["Y", 0.337, 0.3481, 0.33], ["O", 0.2059, 0.9961, 0.1673], ["Y", 0.5866, 0.0055, 0.2913], ["La", 0.8152, 0.8695, 0.8131], ["O", 0.4909, 0.7415, 0.4813], ["O", 0.3705, 0.6468, 0.2217], ["O", 0.6462, 0.8021, 0.69], ["Y", 0.0582, 0.2704, 0.4547], ["O", 0.2443, 0.8947, 0.939], ["Y", 0.8433, 0.3059, 0.658], ["O", 0.1362, 0.3386, 0.6259], ["Y", 0.9252, 0.5463, 0.8253], ["O", 0.6636, 0.6306, 0.2415], ["O", 0.9214, 0.3932, 0.2224], ["Y", 0.7069, 0.6253, 0.618], ["O", 0.7399, 0.3397, 0.0643], ["O", 0.6328, 0.8406, 0.935], ["O", 0.4739, 0.3299, 0.7662], ["O", 0.7875, 0.4834, 0.7115], ["Y", 0.3335, 0.5374, 0.0602], ["O", 0.7235, 0.2822, 0.8076], ["O", 0.083, 0.5929, 0.7495], ["O", 0.7276, 0.0579, 0.8493], ["Y", 0.1623, 0.5204, 0.5935], ["Y", 0.6367, 0.3062, 0.4467], ["O", 0.4451, 0.2884, 0.4999], ["Y", 0.5669, 0.3013, 0.1436], ["O", 0.1188, 0.8357, 0.6901], ["La", 0.2934, 0.7917, 0.553], ["O", 0.5543, 0.5762, 0.7362], ["O", 0.9414, 0.8844, 0.3956], ["La", 0.6336, 0.4512, 0.8718], ["O", 0.9633, 0.5365, 0.0161], ["O", 0.4514, 0.0048, 0.4239], ["Y", 0.0222, 0.7078, 0.0862], ["O", 0.9113, 0.6453, 0.2318], ["O", 0.9668, 0.1645, 0.579], ["O", 0.6989, 0.9275, 0.4306], ["O", 0.3091, 0.6041, 0.6779], ["O", 0.5505, 0.1179, 0.1474], ["O", 0.8664, 0.7001, 0.7146], ["Y", 0.3407, 0.1258, 0.5288], ["O", 0.081, 0.465, 0.4202], ["O", 0.7113, 0.6051, 0.9814], ["O", 0.1403, 0.7774, 0.2285], ["O", 0.4577, 0.9068, 0.1358], ["O", 0.6954, 0.8779, 0.1823], ["Y", 0.3425, 0.0117, 0.8154], ["Y", 0.5599, 0.9026, 0.5545], ["Y", 0.1263, 0.2624, 0.8011], ["Y", 0.0758, 0.3892, 0.0813], ["O", 0.0087, 0.1028, 0.8304], ["Y", 0.9681, 0.7719, 0.5675], ["Y", 0.8647, 0.2083, 0.2056], ["O", 0.1942, 0.6629, 0.0079], ["Y", 0.798, 0.52, 0.1232], ["O", 0.3679, 0.8308, 0.7379], ["Y", 0.5966, 0.1595, 0.7464], ["O", 0.2146, 0.3908, 0.9365], ["O", 0.5989, 0.4948, 0.5092], ["Y", 0.8515, 0.2022, 0.9239], ["Y", 0.5105, 0.5909, 0.359], ["O", 0.8296, 0.6656, 0.4715], ["Y", 0.1959, 0.6107, 0.3206], ["O", 0.3683, 0.2688, 0.146], ["O", 0.7078, 0.1693, 0.323], ["O", 0.2091, 0.4647, 0.1967], ["O", 0.8189, 0.0838, 0.0693], ["O", 0.0051, 0.2212, 0.0579], ["O", 0.2461, 0.1418, 0.9436], ["Y", 0.2968, 0.8114, 0.1074], ["O", 0.481, 0.1085, 0.9186], ["O", 0.4705, 0.0427, 0.6647], ["O", 0.3323, 0.519, 0.4389], ["Y", 0.4449, 0.4652, 0.6229], ["Y", 0.5909, 0.7423, 0.0933], ["La", 0.0748, 0.0193, 0.0031], ["O", 0.2315, 0.1149, 0.6995], ["Y", 0.7956, 0.7837, 0.3202], ["O", 0.1331, 0.6887, 0.489], ["O", 0.9771, 0.1221, 0.3374], ["Y", 0.6489, 0.0104, 0.0176]]}, "run_times": ["r²SCAN and HSE06 on the channel's crystal in our DFT code (8 atoms): 120 s on 16 vCPUs (Intel Xeon).", "melt, quench and vibrations of the glass with PET-MAD, 6 runs (100 atoms): 885 to 1,551 s each on 4 vCPUs (AMD EPYC, Intel Xeon).", "r²SCAN relaxation of the glass in our DFT code, 6 runs (100 atoms): 104 to 495 s each on 16 vCPUs (AMD EPYC, Intel Xeon).", "levels of the glass in our DFT code, once with HSE06 and twice with dielectric-dependent PBE0, 6 runs (100 atoms): 211 to 516 s each on 16 vCPUs (AMD EPYC, Intel Xeon).", "melt and quench of the insulator on the channel with PET-MAD, 10 runs (214 atoms): 561 to 1,478 s each on 16 vCPUs (AMD EPYC, Intel Xeon).", "r²SCAN relaxation of the stack in our DFT code, 10 runs (214 atoms): 145 to 557 s each on 16 vCPUs (AMD EPYC, Intel Xeon)."]}